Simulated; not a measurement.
{"material": "amorphous SiO₂/largely crystalline HfO₂ with an oxide layer of 75% Sc and 25% Mo", "family": "dipole layers between amorphous silica and largely crystalline hafnia", "design": {"dopant": "Sc", "codopant": "Mo", "share": 25}, "added_cations_1e14_per_cm2": {"Mo": 1.81, "Sc": 5.44}, "method": "Learned potentials made this structure. NEP89 quenched the two films, and PET-MAD relaxed them, and then, with every mass set to 25 u, melted the middle of the stack at 5000 K, held it at 3200 K for 4.5 ps, cooled it to 1400 K in 9 ps and then to 100 K, and relaxed it. r²SCAN at 500 eV (PAW, Γ point, dipole correction) then relaxed it for up to 12 steps, towards 0.12 eV/Å. Atoms tagged 0 stayed where the potentials put them, and those tagged 2 moved as one body. The undoped stacks' and crystalline oxides' values were calculated beforehand in the DFT code, with the same PAW files. A threshold shift is the vacuum step of a blank, which is the same stack with a layer of HfO₂, less this stack's.", "check_against_measurements": "This method missed its check: for six elements, differences between mean shifts were 0.32 V off, where 0.25 was allowed and predicting no change gives 0.44. That supports a large change's direction, and not its size. The other quantities are unchecked. No measured shift was compared for Mo. Measured with Sc alone, in other stacks: −0.05 V for a whole film of its oxide, with fixed charge taken out (Adachi et al., ECS Transactions 11(4), 157, 2007).", "limits": "There is no silicon channel, gate metal or fixed charge, and the layer was put at the interface by hand. The potentials have no explicit long-range electrostatics. PET-MAD's energies favour large dipoles more than r²SCAN's do, so it probably exaggerates differences between layers. The slab's free faces can set its gap. The melt's height is fixed by an assumed volume for each oxide, which the added thickness mostly repeats.", "note": "This is one small glass. Its step scatters from glass to glass by 0.6 to 1.2 V, depending on the layer, so only the mean of many is a prediction. A state's shares are as the DFT code divides it among the atoms, and another division would give other shares.", "zero_of_the_shifts": "The blank only adds HfO₂ to HfO₂, which should shift nothing, yet its vacuum step lies 0.26 ± 0.05 V from that of the stack with no layer, for an unknown cause. So the zero of these shifts is unsure by about that much, and those from the blank were mostly more negative than the measured ones. This layer's mean shift is negative from the blank and positive from the stack with no layer, so the calculation doesn't show which way it moves a threshold.", "threshold_shift_of_all_cells_V": {"mean": -0.052, "standard_error": 0.078, "cells": 125, "mean_from_the_stack_with_no_layer": 0.204}, "r2SCAN": {"vacuum_step_hafnia_less_silica_eV": -1.266, "slab_gap_eV": 3.157, "highest_filled_state_shares": {"O": 0.95, "Si": 0.0, "Hf": 0.04, "Sc": 0.01, "Mo": 0.0}, "lowest_empty_state_shares": {"O": 0.41, "Si": 0.01, "Hf": 0.01, "Sc": 0.03, "Mo": 0.54}, "threshold_shift_V": -0.024, "largest_force_left_eV_per_angstrom": 0.518, "dopants": {"Mo": {"effective_coordination_number": 3.85, "oxygen_bond_angstrom": 1.762, "share_of_its_oxygens_on_Si": 0.25, "share_of_its_oxygens_on_Hf": 0.12}, "Sc": {"effective_coordination_number": 4.5, "oxygen_bond_angstrom": 2.051, "share_of_its_oxygens_on_Si": 0.5, "share_of_its_oxygens_on_Hf": 0.38}}, "Si_O_Si_bridges": 42, "oxygens_on_one_Si": 12, "O_O_bonds": 0}, "structure_from_the_learned_potentials": {"cell_angstrom": [10.5, 10.5, 29.0], "elements": "O O O Si O Si Si Si Si O O O Si O O Si O O Si O Si O O Si O Si O Si O Si O O O O O Si O O Si O Si O O O O O O Si O O O O O O O Si O Si Si Si Si O Si O O O O O Si O O O O Hf O Hf Hf O O O O O O O O O Hf Hf O O O Hf O Hf O O O O Hf O Hf O O O Hf O Hf Hf O O O O Hf Hf Hf O Hf Hf O Hf O O O Hf Hf Hf O O O Hf O Hf O O O O O O O O Hf O O O O O O O Sc Mo O O O Sc Sc Sc Sc O O Sc Mo O O O O O O", "tags": "10100111100101111100001100001000111111010101001000010001111010110101010022122122122221112121112222212211211121221221111211112212122111212111122211111111111111111111111", "positions_angstrom": [[3.21, 5.296, 9.907], [8.64, 5.703, 7.458], [1.579, 7.948, 10.247], [5.654, 4.928, 6.648], [6.681, 10.021, 8.758], [5.961, 0.964, 9.022], [0.017, 5.347, 11.892], [0.904, 5.216, 14.764], [1.741, 4.885, 9.245], [6.353, 4.644, 8.095], [8.553, 8.902, 7.34], [1.366, 1.638, 9.672], [1.719, 0.686, 8.439], [7.608, 0.214, 12.692], [5.528, 3.884, 10.778], [6.115, 10.131, 12.73], [4.615, 0.848, 9.905], [0.094, 9.109, 12.108], [2.967, 1.622, 5.87], [2.766, 3.223, 5.559], [8.082, 9.222, 8.837], [2.188, 3.916, 7.928], [7.193, 7.924, 9.534], [0.031, 8.25, 10.764], [8.873, 7.211, 5.311], [7.969, 4.474, 8.305], [9.904, 9.843, 5.299], [2.728, 4.519, 6.513], [10.07, 6.726, 11.167], [0.227, 0.651, 5.84], [0.451, 7.987, 6.68], [4.494, 1.259, 5.377], [7.314, 2.811, 12.164], [9.481, 9.072, 9.73], [8.109, 4.288, 9.906], [2.797, 8.394, 9.256], [2.402, 9.874, 8.932], [5.524, 6.43, 10.81], [8.563, 2.838, 5.917], [5.123, 0.927, 12.445], [8.208, 5.837, 5.887], [7.024, 1.893, 9.808], [2.876, 1.287, 7.464], [3.297, 2.497, 11.726], [8.455, 3.114, 7.531], [5.592, 3.574, 5.783], [2.966, 8.392, 13.521], [9.53, 8.482, 6.126], [0.432, 0.506, 7.456], [6.58, 5.996, 5.84], [1.726, 0.815, 5.178], [2.161, 5.199, 15.749], [4.114, 5.325, 6.774], [0.811, 6.047, 8.467], [7.326, 1.817, 5.502], [5.788, 7.955, 10.357], [5.56, 9.581, 14.187], [3.854, 1.027, 11.341], [4.471, 5.228, 10.952], [1.43, 6.865, 7.215], [8.452, 1.607, 12.591], [1.761, 5.754, 6.064], [7.052, 3.279, 10.622], [0.825, 4.416, 10.622], [8.563, 4.352, 5.231], [0.237, 9.735, 14.899], [5.712, 1.647, 7.615], [4.343, 8.353, 9.718], [5.797, 2.002, 6.044], [5.937, 8.954, 11.655], [2.737, 7.598, 7.845], [9.898, 2.016, 5.536], [8.188, 3.102, 22.009], [9.662, 10.102, 23.393], [9.643, 1.16, 19.625], [9.664, 3.102, 23.393], [1.825, 8.351, 22.29], [6.789, 8.314, 20.155], [0.458, 4.85, 23.761], [2.938, 6.601, 22.006], [9.373, 3.48, 18.641], [5.659, 6.603, 21.812], [8.517, 1.353, 23.822], [3.266, 4.852, 23.82], [8.186, 6.605, 22.01], [8.814, 2.062, 14.106], [5.515, 3.158, 19.708], [2.972, 8.369, 18.389], [0.457, 8.352, 23.764], [4.341, 8.358, 19.869], [5.658, 10.102, 21.812], [5.569, 10.164, 19.595], [6.817, 3.014, 18.129], [0.368, 6.74, 19.671], [0.411, 3.101, 21.805], [5.706, 1.351, 23.769], [2.94, 3.102, 22.005], [8.517, 8.354, 23.822], [4.412, 3.1, 23.396], [1.669, 1.3, 20.075], [7.075, 1.353, 22.297], [3.264, 1.352, 23.819], [1.676, 8.364, 20.171], [8.313, 8.251, 14.295], [7.076, 4.853, 22.296], [6.798, 1.372, 20.19], [5.366, 6.554, 19.609], [0.338, 10.068, 19.754], [0.409, 10.1, 21.807], [1.995, 3.214, 18.305], [0.409, 6.602, 21.807], [8.518, 4.854, 23.821], [7.942, 4.84, 18.186], [7.073, 8.353, 22.299], [1.827, 4.85, 22.29], [3.396, 8.664, 16.165], [2.933, 4.997, 17.657], [2.707, 1.161, 18.116], [9.218, 6.262, 18.709], [4.409, 10.101, 23.397], [9.169, 8.489, 16.88], [6.688, 6.554, 18.039], [1.163, 4.893, 20.18], [8.173, 1.461, 18.3], [1.826, 1.352, 22.29], [9.662, 6.602, 23.393], [6.864, 4.88, 20.099], [5.706, 4.851, 23.766], [4.259, 4.763, 19.566], [4.409, 6.6, 23.396], [5.661, 3.101, 21.812], [0.232, 1.76, 15.318], [1.598, 6.732, 18.12], [5.027, 6.79, 14.84], [3.264, 8.352, 23.818], [9.627, 8.524, 19.706], [0.457, 1.353, 23.761], [4.117, 10.11, 18.092], [4.079, 4.992, 12.48], [10.491, 3.867, 15.069], [0.5, 3.04, 19.667], [2.937, 10.102, 22.006], [8.186, 10.103, 22.009], [5.705, 8.352, 23.771], [1.524, 9.972, 18.143], [1.053, 1.388, 13.464], [4.331, 1.628, 19.375], [0.015, 6.606, 15.082], [8.012, 8.122, 18.573], [9.712, 8.275, 15.241], [1.138, 5.364, 13.121], [4.096, 6.715, 17.936], [7.148, 10.144, 18.269], [8.359, 4.028, 14.287], [4.983, 3.322, 12.848], [1.468, 9.941, 13.128], [5.807, 5.135, 15.828], [4.5, 4.169, 16.832], [9.24, 4.691, 12.608], [1.074, 2.183, 11.484], [4.245, 8.342, 14.698], [6.212, 4.011, 14.255], [9.33, 1.34, 16.718], [9.626, 1.695, 11.54], [7.822, 4.868, 16.156], [1.915, 1.489, 16.302], [2.698, 10.488, 11.657]]}, "structure_after_r2SCAN": {"cell_angstrom": [10.5, 10.5, 29.0], "elements": "O O O Si O Si Si Si Si O O O Si O O Si O O Si O Si O O Si O Si O Si O Si O O O O O Si O O Si O Si O O O O O O Si O O O O O O O Si O Si Si Si Si O Si O O O O O Si O O O O Hf O Hf Hf O O O O O O O O O Hf Hf O O O Hf O Hf O O O O Hf O Hf O O O Hf O Hf Hf O O O O Hf Hf Hf O Hf Hf O Hf O O O Hf Hf Hf O O O Hf O Hf O O O O O O O O Hf O O O O O O O Sc Mo O O O Sc Sc Sc Sc O O Sc Mo O O O O O O", "tags": "10100111100101111100001100001000111111010101001000010001111010110101010022122122122221112121112222212211211121221221111211112212122111212111122211111111111111111111111", "positions_angstrom": [[3.232, 5.3, 9.9], [8.64, 5.703, 7.458], [1.598, 7.919, 10.21], [5.654, 4.928, 6.648], [6.681, 10.021, 8.758], [5.974, 0.966, 9.015], [0.05, 5.435, 11.822], [0.962, 5.4, 14.668], [1.767, 4.907, 9.226], [6.353, 4.644, 8.095], [8.553, 8.902, 7.34], [1.39, 1.635, 9.671], [1.719, 0.686, 8.439], [7.687, 0.273, 12.66], [5.532, 3.888, 10.719], [6.215, 10.139, 12.638], [4.619, 0.855, 9.862], [0.22, 9.193, 12.014], [2.967, 1.622, 5.87], [2.766, 3.223, 5.559], [8.082, 9.222, 8.837], [2.188, 3.916, 7.928], [7.208, 7.885, 9.459], [0.062, 8.296, 10.711], [8.873, 7.211, 5.311], [7.969, 4.474, 8.305], [9.904, 9.843, 5.299], [2.728, 4.519, 6.513], [10.058, 6.793, 11.107], [0.227, 0.651, 5.84], [0.451, 7.987, 6.68], [4.494, 1.259, 5.377], [7.321, 2.874, 12.151], [9.475, 9.121, 9.726], [8.12, 4.296, 9.899], [2.82, 8.396, 9.246], [2.386, 9.87, 8.937], [5.523, 6.452, 10.845], [8.563, 2.838, 5.917], [5.221, 0.943, 12.384], [8.208, 5.837, 5.887], [7.029, 1.89, 9.818], [2.876, 1.287, 7.464], [3.296, 2.412, 11.714], [8.455, 3.114, 7.531], [5.592, 3.574, 5.783], [3.098, 8.22, 13.299], [9.53, 8.482, 6.126], [0.432, 0.506, 7.456], [6.58, 5.996, 5.84], [1.726, 0.815, 5.178], [2.228, 5.476, 15.644], [4.114, 5.325, 6.774], [0.811, 6.047, 8.467], [7.326, 1.817, 5.502], [5.818, 7.946, 10.3], [5.688, 9.471, 14.043], [3.905, 0.974, 11.316], [4.491, 5.223, 10.947], [1.43, 6.865, 7.215], [8.493, 1.682, 12.531], [1.761, 5.754, 6.064], [7.055, 3.291, 10.596], [0.844, 4.463, 10.592], [8.563, 4.352, 5.231], [0.266, 9.742, 14.738], [5.712, 1.647, 7.615], [4.376, 8.346, 9.66], [5.797, 2.002, 6.044], [6.042, 9.02, 11.512], [2.737, 7.598, 7.845], [9.898, 2.016, 5.536], [8.276, 3.647, 21.578], [9.749, 10.646, 22.962], [9.694, 1.734, 19.39], [9.751, 3.646, 22.962], [1.912, 8.896, 21.859], [6.874, 8.835, 19.742], [0.545, 5.394, 23.33], [3.025, 7.146, 21.574], [9.386, 3.979, 18.274], [5.746, 7.148, 21.381], [8.604, 1.898, 23.391], [3.353, 5.396, 23.389], [8.274, 7.149, 21.578], [8.911, 2.171, 14.015], [5.476, 3.732, 19.19], [3.06, 8.902, 17.992], [0.544, 8.897, 23.333], [4.422, 8.929, 19.475], [5.745, 10.646, 21.381], [5.634, 10.716, 19.18], [6.864, 3.55, 17.625], [0.412, 7.329, 19.246], [0.498, 3.646, 21.374], [5.793, 1.896, 23.338], [3.027, 3.646, 21.574], [8.604, 8.898, 23.391], [4.499, 3.645, 22.964], [1.746, 1.822, 19.684], [7.162, 1.898, 21.866], [3.352, 1.897, 23.388], [1.731, 8.926, 19.755], [8.57, 8.216, 13.469], [7.164, 5.397, 21.864], [6.891, 1.957, 19.745], [5.422, 7.097, 19.262], [0.421, 10.646, 19.324], [0.496, 10.645, 21.375], [1.926, 3.608, 17.889], [0.496, 7.147, 21.376], [8.605, 5.399, 23.39], [8.009, 5.388, 17.833], [7.16, 8.898, 21.868], [1.914, 5.395, 21.859], [3.422, 8.925, 15.839], [2.832, 5.483, 17.659], [2.847, 1.681, 17.708], [9.271, 6.806, 18.317], [4.496, 10.646, 22.965], [8.559, 8.669, 16.138], [6.707, 7.031, 17.687], [1.331, 5.441, 19.612], [8.235, 2.006, 18.02], [1.913, 1.897, 21.858], [9.75, 7.147, 22.962], [6.917, 5.355, 19.671], [5.794, 5.396, 23.335], [4.24, 5.349, 19.47], [4.497, 7.145, 22.965], [5.748, 3.646, 21.38], [0.37, 1.98, 15.112], [1.611, 7.318, 17.703], [5.009, 6.688, 14.848], [3.352, 8.896, 23.387], [9.722, 9.122, 19.076], [0.544, 1.897, 23.33], [4.242, 10.619, 17.627], [4.113, 4.923, 12.465], [10.577, 4.027, 14.933], [0.514, 3.515, 19.28], [3.024, 10.647, 21.575], [8.273, 10.647, 21.578], [5.792, 8.896, 23.34], [1.648, 10.532, 17.744], [1.089, 1.407, 13.264], [4.414, 2.065, 19.085], [-0.027, 6.703, 14.987], [8.021, 8.662, 18.114], [9.622, 8.34, 14.791], [1.184, 5.524, 13.024], [4.09, 7.143, 17.688], [7.222, 10.691, 17.886], [8.358, 4.144, 14.162], [4.997, 3.224, 12.803], [1.593, 9.951, 13.071], [5.771, 4.984, 15.795], [4.453, 4.327, 17.134], [9.289, 4.733, 12.507], [1.034, 2.308, 11.417], [4.327, 8.267, 14.511], [6.157, 3.796, 14.311], [9.606, 1.598, 16.616], [9.596, 1.807, 11.414], [7.829, 5.244, 15.799], [2.193, 1.889, 15.844], [2.929, 10.292, 11.665]]}, "run_times": ["melt and quench of 2 cells with the learned potential PET-MAD, 64 runs (167 atoms): 2,486 to 5,265 s each on 4 vCPUs (AMD EPYC, Intel Xeon).", "r²SCAN relaxation, 127 runs (167 atoms): 100 to 968 s each on 16 vCPUs (AMD EPYC, Intel Xeon).", "HSE06 single point, 4 runs (167 atoms): 435 to 449 s each on 16 vCPUs (AMD EPYC)."]}